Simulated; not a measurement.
{"formula": "YFeO3", "space_group": "Pnma", "property": "a magnetic insulator's quasiparticle gap, and each spin's band edges", "method": {"name": "spin-polarised G₀W₀, starting from the crystal as relaxed in r²SCAN+U (U = 2.5 eV on Fe)", "program": "VASP 6.6.1; our DFT code", "settings": {"start": "r²SCAN"}, "as_run": ["G₀W₀ from r²SCAN, by VASP, on its structure and magnetic order from r²SCAN+U, with the screening's full dependence on frequency and without spin–orbit coupling or phonons. The d orbitals of Fe are filled as in the ground state, but neither r²SCAN nor G₀W₀ has a U.", "The shifts are those of like states in self-consistent r²SCAN+U, at the edges' k-points and others near them in energy. That run has a U of 4 eV, starts from the collinear filling of the d orbitals, and tries no other."], "by_quantity": ["band gap, least direct gap: G₀W₀ from r²SCAN", "band gap: G₀W₀ from r²SCAN with spin–orbit coupling"], "spin_orbit_shift_from": {"band gap": "r²SCAN+U"}, "in_general": "One step of many-body perturbation theory corrects each spin's band edges, in the ground state's magnetic order. Multiplets and phonons are left out, as is spin–orbit coupling unless named. Against 15 magnets' measured, mostly optical gaps, G₀W₀ from r²SCAN missed by 0.35 eV on average. From HSE06 it was near for Mn²⁺, and otherwise 0.8–1.8 eV too wide. In one more, nearly gapless in r²SCAN, both were far too narrow. VASP calculates every self-energy. Our own scripts extrapolate its results in mesh and basis, carry the basis's effect from state to state by a fit, interpolate between k-points, and add spin–orbit shifts from r²SCAN+U, or else PBEsol+U.", "caveats": ["In tests on several magnets, a second GW code with other pseudopotentials gave gaps up to 0.6 eV wider or narrower, which the stated numerical error doesn't cover."]}, "notes": ["G₀W₀ from r²SCAN, by VASP, on its structure and magnetic order from r²SCAN+U, with the screening's full dependence on frequency and without spin–orbit coupling or phonons. The d orbitals of Fe are filled as in the ground state, but neither r²SCAN nor G₀W₀ has a U."], "values": {"band_gap_by_G₀W₀_from_r²SCAN_in_eV": 2.93, "least_direct_gap_within_one_spin_by_G₀W₀_from_r²SCAN_in_eV": 2.93, "splitting_of_the_conduction_edge_between_the_spins_by_G₀W₀_from_r²SCAN_in_eV": 0, "splitting_of_the_valence_edge_between_the_spins_by_G₀W₀_from_r²SCAN_in_eV": 0, "edges_in_opposite_spins_by_G₀W₀_from_r²SCAN": false, "band_gap_of_the_r²SCAN_run_from_which_G₀W₀_starts_in_eV": 1.69, "margin_from_the_conduction_edge_up_to_the_lowest_empty_d_level_by_G₀W₀_from_r²SCAN_in_eV": 0, "band_gap_by_G₀W₀_from_r²SCAN_with_spin–orbit_coupling_in_eV": 2.87, "splitting_of_the_conduction_edge_between_the_spins_by_G₀W₀_from_r²SCAN_with_spin–orbit_coupling_in_eV": 0, "margin_from_the_conduction_edge_up_to_the_lowest_empty_d_level_by_G₀W₀_from_r²SCAN_with_spin–orbit_coupling_in_eV": 0}, "structure": {"cell": {"a": 5.601, "b": 7.629, "c": 5.285}, "sites": [["Y", "4c", 0.0687, 0.25, 0.4811], ["Fe", "4a", 0, 0, 0], ["O", "4c", 0.459, 0.25, 0.6127], ["O", "8d", 0.1958, 0.558, 0.6929]], "relaxed_in": "r²SCAN+U (U = 2.5 eV on Fe)", "starting_structure": "a measured one from the Crystallography Open Database"}, "notes_on_the_results": {"notes": ["Band gap by G₀W₀: 2.93 eV, direct, at the zone-boundary point k = (0, 0.5, 0.5). Other k-points, in another valley or along a flat band, lie so near an edge in energy that whether the gap is direct is too close to tell. Here k is in the reciprocal axes of the conventional cell.", "By their charge within the atoms' spheres, the states at the top are 49% O p and 35% Fe d, and those at the bottom 78% Fe d. In these runs r²SCAN's own gap is 1.69 eV. The electrons' permittivity ε∞, in the RPA on r²SCAN's orbitals, is 6.3 on the finest mesh. The quasiparticles' weights Z are 0.72 at the top and 0.65 at the bottom.", "Convergence: meshes of 4 and 8 k-points, with the screening and the empty bands cut off at 100 eV, put the two edge states 3.30 eV apart. Extrapolating the mesh changes that by 0.00 eV, and extrapolating the basis by −0.37 eV. These steps are numerical, and only their sum is G₀W₀'s gap. The basis's effect was found on a coarse mesh, with cutoffs of up to 360 eV, and carried to these states by a fit on their orbitals. The gap's numerical error is about ±0.09 eV, mostly from the basis.", "With spin–orbit coupling and the spins along c, the gap is 2.87 eV. The shifts are those of like states in self-consistent r²SCAN+U, at the edges' k-points and others near them in energy. That run has a U of 4 eV, starts from the collinear filling of the d orbitals, and tries no other."], "on_the_method": {"caveats": ["The gap's numerical error is about ±0.09 eV, mostly from the basis."], "uncertainty_of_the_calculation": {"band gap": "0.09 eV"}}}, "run_times": {"this_calculation": ["Our DFT code, r²SCAN+U single point with band energies (20 atoms, 180 k-points, bands at 1 k-point, spin-polarised): 31 s on 16 vCPUs (AMD EPYC)."]}}